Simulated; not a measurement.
{"step": "Ti(CH3)Cl3* → Ti(CH2)Cl3* + H*", "covered_by": "Ti*, 26 in the cell, or 19.0 a nm²", "face": "γ-TiAl(110)", "about": "Part of a network of reactions for the thermal atomic layer deposition of TiAl on itself. The slab was cut from the crystal at rev-vdW-DF2's lattice (a = 2.808, c = 4.064 Å), and is 8.4 Å thick, with its lowest 57% of atoms held and Al outermost. Its indices are those of the usual four-atom cell, whose a is √2 times that one. In rev-vdW-DF2 it had the lowest surface energy, by only 1 to 3%, of 8 endings of 5 low-index faces that aren't polar, each in its smallest cell, at chemical potentials midway between those of the film's equilibria with its two neighbouring solids. In rev-vdW-DF2's tests of this slab with Cl, CO and an adatom, a finer k-mesh than the energies' moved an energy of adsorption by up to 0.02 eV (1.3%), a wider cell (where the site was the same) by 0.02 eV (1.4%), and more held layers by 0.09 eV (6.0%), where the percentages are of those energies' mean size. The film is taken to be this form of the crystal, though it may grow in another, or be amorphous. The clean slab has no moment in rev-vdW-DF2, but r²SCAN+rVV10 has a magnetic state that is 5 meV an atom lower, which isn't used.", "method": "Plane-wave PAW DFT in our DFT code. rev-vdW-DF2 made the structures and vibrations, from starts that learned potentials proposed, and r²SCAN+rVV10, optB88-vdW and RPBE are single points on those structures. optB88-vdW is close kin to rev-vdW-DF2, so their agreement shows little. RPBE has no dispersion, so it binds large fragments too weakly, to the slab and to each other. A star marks what is adsorbed. Energies are electronic, with no zero-point energy unless they say so. PET-MAD ran with D3 dispersion. The slab is Al48Ti36, with its lowest 48 atoms held, in a cell of 1.37 nm² by 27.5 Å, with a dipole correction. Its k-mesh is 2×2 shifted for structures and 3×3 for energies, which are extrapolated from a Gaussian smearing of 0.2 eV. Each energy had a search for lower electronic states. rev-vdW-DF2's also tested for a magnet, and the other methods have spin only where it found one. In a bond or a structure the slab's atoms are marked (s) and the layer's (l), and z is from the slab's highest atom under the layer alone. Atoms count as bonded within 1.22 times the sum of their covalent radii plus 0.1 Å, and hollows of different stacking aren't told apart. Wavenumbers are with the slab held still, so by the reduced mass the stretch of a bond to one of its atoms is too low, by up to about half where that atom is much the lighter. The layer is held still too, so the stretch of a heavy atom's bond to one of its light atoms can be several times too low. The layer serves as the surface. Its atoms stay near their places in the lowest arrangement found in which all touch the slab, and none of the slab's moves by over about 1.8 Å. Each energy is taken against that layer alone. Whatever the equation names is added to the whole layer. Whether such a layer would form, or last at a process's temperature, isn't tested here. Each reactant and product is at its lowest found, in a cell of its own with the whole layer.", "the_layer_alone_in_rev-vdW-DF2": {"copies_by_their_bonds": {"Ti to 4 Al and 1 Ti": 12, "Ti to 1 Al": 10, "Ti to 2 Al": 4}, "contacts_of_bonding_length_between_copies": {"Ti–Ti": 82}}, "search": "The learned potential PET-MAD began 18 scans and 40 guesses with the bonds half made, and refined the lowest. Another search began from a low pose of Ti(CH3)Cl3* that DFT had relaxed, and DFT also tried pulling that apart. DFT tried only the lowest few paths, and a lower one may exist. Moves between sites are taken to be faster than the step.", "known_errors": ["Against 15 barriers of small molecules on Ru, Rh, Ir and NiAl, derived from measurements (three are those of functionals that match molecular beams, one of them RPBE), the mean absolute error was 0.41 eV (46% of the mean size) in rev-vdW-DF2, 0.50 (55%) in r²SCAN+rVV10, 0.35 (39%) in optB88-vdW and 0.16 (18%) in RPBE. On average rev-vdW-DF2 put the 7 from the gas 0.56 eV (77%) too low, the 5 splittings on the surface 0.29 eV (31%) too low and the 3 recombinations 0.28 eV (22%) too high. In rev-vdW-DF2, 29 differences between them of over 0.2 eV (0.87 on average) were 58% off, and 86% had the right sign. So rev-vdW-DF2 missed our pass mark (0.2 eV and 25%, with differences under 50% off and 85% right in sign). RPBE met it. Trends between faces are barely tested. No measured case had a halogen, a precursor or a large ligand, or was on Mo or a silicide.", "In all 26 whole reactions that were checked against tabulated enthalpies (of metal halides, carbonyls and RuO₄), all four methods put the way from the gaseous precursor to the film too far uphill, by a mean 1.6 to 1.9 eV a molecule (47% to 57% of the mean size). Their spread doesn't show this error, and how it's shared among the steps is unknown.", "That check is of clean faces. Among spectators only two values were checked, water's binding among O on Ru and CO's barrier to burning among O on Rh (with 0.44 of a layer, against the measured 0.5), and the mean absolute error was 0.18 eV (20% of the mean size) in rev-vdW-DF2, 0.33 (37%) in r²SCAN+rVV10, 0.18 (21%) in optB88-vdW and 0.27 (30%) in RPBE. These are too few for a pass.", "A lower arrangement may exist. A fragment that is no step's reactant has seldom had such a start.", "Of 161 random states and tops on covered faces, a search twice as long from another seed found one lower by over 0.1 eV for 29 (18%), by 1.12 eV at most, and only a higher one for 25. It found one for 1 of the 2 that had none.", "In 14 random cases with no spin in the narrower cells, VASP's r²SCAN+rVV10 gave the saddles' heights over their two ends within 0.008 eV of this program's on average (1.0% of their mean size), and 0.04 eV at worst."], "outcome": "The top is a saddle that was converged on DFT's forces, with a negative curvature along its mode. DFT relaxations from its two sides gave the structures before and after it. Those could stop at 0.05 eV/Å, so either may be a shelf and no true minimum.", "top_above_the_reactants_eV": {"covered": {"rev-vdW-DF2": 0.36, "r²SCAN+rVV10": 0.32, "optB88-vdW": 0.39, "RPBE": 0.39, "range": "0.07 eV, 19% of their mean size (0.07 eV without RPBE)"}, "clean": {"rev-vdW-DF2": 1.41, "r²SCAN+rVV10": 1.47, "optB88-vdW": 1.42, "RPBE": 1.46}}, "top_above_the_free_molecule_eV": {"covered": {"r²SCAN+rVV10": -7.22, "optB88-vdW": -6.51, "RPBE": -4.79, "signs": "agree"}, "clean": {"rev-vdW-DF2": -0.95, "r²SCAN+rVV10": -1.04, "optB88-vdW": -0.97, "RPBE": 0.33}}, "rise_of_the_top_from_the_clean_face_eV": {"r²SCAN+rVV10": -6.19, "optB88-vdW": -5.54, "RPBE": -5.12, "signs": "agree"}, "rates": {"about": "By transition-state theory, at kT/h over the highest in free energy of the top and the two sides, with no tunnelling, diffusion or count of equivalent paths. Where two fragments meet, a constant is per site, and is to be multiplied by both coverages. The adsorbate's atoms vibrate harmonically on a rigid slab, with imaginary modes and those under 50 cm⁻¹ raised to that, which understates the entropy of what is loosely bound. They leave out the layer's own vibrations and the entropy of its arrangements. The products apart have no energy here, so no rise to them is counted.", "°C": [200, 300, 400], "forward": {"rev-vdW-DF2_zero_point_change_to_the_top_eV": -0.15, "rev-vdW-DF2_prefactor_over_the_top_at_300_°C_per_s": "1.0e+13", "log10_rate_constant_per_s": {"rev-vdW-DF2": [10.6, 11.1, 11.4], "r²SCAN+rVV10": [11.1, 11.4, 11.7], "optB88-vdW": [10.3, 10.8, 11.2], "RPBE": [10.3, 10.8, 11.2], "range": [0.8, 0.6, 0.5], "range_without_RPBE": [0.8, 0.6, 0.5]}}}, "in_rev-vdW-DF2": {"apart": {"Ti(CH3)Cl3*": "Ti to 6 Ti; C to 2 Ti; H to 1 Ti; Cl to 3 Ti (×2); Cl to 2 Ti", "H*": "H to 3 Ti"}, "along_the_path": {"before": {"eV_against_the_top_on_the_structures_mesh": -0.37, "parting_C2–H4_Å": 1.13, "bonded": "Ti to 6 Ti; C to 2 Ti; H to 1 Ti; Cl to 3 Ti (×2); Cl to 2 Ti"}, "top": {"eV_against_the_top_on_the_structures_mesh": 0.0, "parting_C2–H4_Å": 1.53, "bonded": "Ti to 6 Ti; C to 2 Ti; H to 2 Ti; Cl to 3 Ti (×2); Cl to 2 Ti"}, "after": {"eV_against_the_top_on_the_structures_mesh": -1.09, "parting_C2–H4_Å": 2.71, "bonded": "Ti to 6 Ti; C to 3 Ti; H to 3 Ti; Cl to 3 Ti (×2); Cl to 2 Ti"}}, "at_the_top": {"bonds_to_the_slab_Å": {"Ti1–Ti(l)": [2.62, 2.65, 2.85, 2.87, 3.21, 3.29], "C2–Ti(l)": [2.19, 2.21], "H4–Ti(l)": [1.87, 2.05], "Cl6–Ti(l)": [2.51, 2.7, 2.77], "Cl7–Ti(l)": [2.57, 2.57, 2.67], "Cl8–Ti(l)": [2.42, 2.71]}, "own_bonds_Å": {"Ti1–C2": 2.36, "C2–H3": 1.12, "C2–H5": 1.11, "Ti1–Cl6": 2.59, "Ti1–Cl7": 2.83, "Ti1–Cl8": 2.63}, "bader_charge_e": "not given, as its basins were doubtful", "work_function_eV": {"the_layer_alone": 3.67, "with_it": 3.8}, "wavenumbers_cm-1": "1052i 69 83 101 108 134 151 161 167 190 203 210 231 244 297 406 433 658 885 1105 1273 1370 2742 2866", "structure_Å": "Ti1 0.00 0.00 3.21; C2 1.69 -1.49 3.91; H3 2.55 -1.13 4.53; H4 2.08 -2.97 3.81; H5 0.87 -1.69 4.64; Cl6 1.63 1.68 4.31; Cl7 -1.96 1.73 4.30; Cl8 -1.89 -1.51 4.24; Ti(l) 2.51 -0.05 2.45; Ti(l) -2.45 0.16 2.19; Ti(l) -0.19 1.53 0.79; Ti(l) -0.29 3.19 3.00; Ti(l) 1.60 -2.62 2.04; Ti(l) -0.31 -1.23 0.65; Ti(l) 3.93 -3.01 2.93; Ti(l) 2.10 2.80 2.12; Ti(l) -2.66 2.98 2.17; Ti(l) -2.14 -2.63 2.10"}}, "doubts": ["Some of these results are doubtful; see the notes after them."], "notes_on_the_results": {"doubts": ["Ti(CH3)Cl3* moves distant atoms of the slab or the layer by up to 0.76 Å, so its energy may include a change of the face itself.", "In rev-vdW-DF2 3 of 4 starts of Ti(CH3)Cl3* didn't stay as they were. The lowest of those became Ti(CH3)Cl2* + Cl*, 0.16 eV below the given state, which may be short-lived.", "On PET-MAD 101 of 112 starts of Ti(CH3)Cl3* broke up, so it may split as it lands. Its state is only the lowest that stayed whole.", "H* moves distant atoms of the slab or the layer by up to 1.02 Å, so its energy may include a change of the face itself.", "The top moves distant atoms of the slab or the layer by up to 0.76 Å, so its energy may include a change of the face itself."]}, "run_times": ["a search for a fragment's layers with the learned potential PET-MAD (112 atoms): 2,841 s on 16 vCPUs (AMD EPYC).", "anneals by molecular dynamics, and relaxations with a learned potential, and not DFT (110 atoms): 113 s on one shared H100.", "relaxations with a learned potential, and not DFT (110 atoms): 1 s on one shared H100.", "rev-vdW-DF2 relaxation of a slab in our DFT code, 2 runs (110 atoms): 219 to 293 s each on 16 vCPUs (AMD EPYC, Intel Xeon).", "rev-vdW-DF2 single point on a slab in our DFT code, with a search for lower electronic states, 4 runs (110 to 118 atoms): 116 to 2,391 s each on 16 vCPUs (AMD EPYC, Intel Xeon).", "a search for a fragment's poses with the learned potential PET-MAD (118 atoms): 2,079 s on 16 vCPUs (AMD EPYC).", "a search for a step's saddles with the learned potential PET-MAD, 2 runs (118 atoms): 718 to 1,271 s each on 16 vCPUs (AMD EPYC, Intel Xeon).", "rev-vdW-DF2 search for a saddle and its ends in our DFT code, with the learned potential PET-MAD choosing the steps, 3 runs (118 atoms): 2,507 to 5,890 s each on 16 vCPUs (AMD EPYC, Intel Xeon).", "r²SCAN+rVV10 single point on a slab in our DFT code, with a search for lower electronic states, 2 runs (110 to 118 atoms): 227 to 504 s each on 16 vCPUs (AMD EPYC, Intel Xeon).", "optB88-vdW single point on a slab in our DFT code, with a search for lower electronic states, 2 runs (110 to 118 atoms): 69 to 120 s each on 16 vCPUs (AMD EPYC, Intel Xeon).", "RPBE single point on a slab in our DFT code, with a search for lower electronic states, 2 runs (110 to 118 atoms): 75 to 86 s each on 16 vCPUs (AMD EPYC, Intel Xeon).", "rev-vdW-DF2 force constants of an adsorbate by finite differences in our DFT code, 2 runs (118 atoms): 528 to 816 s each on 16 vCPUs (AMD EPYC, Intel Xeon)."]}